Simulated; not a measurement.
{"formula": "Be3WN4", "space_group": "Pmn2_1", "property": "spin–orbit splittings at the band edges", "method": {"name": "r²SCAN with spin–orbit coupling", "program": "dft", "known_error": "In our tests on 11 semiconductors with no atom heavier than tellurium, r²SCAN's split-off energies were typically 5% under the measured ones (in Carrier and Wei, arXiv:cond-mat/0403409), while its gaps are usually too narrow, and its spin splittings have had only one test against measurement (Sakano et al., arXiv:1205.3005)."}, "notes": ["The bands, and so the gap, were made self-consistent with spin–orbit coupling, with no atom moved.", "Coordinates of k are in the reciprocal axes of the conventional cell.", "The remaining notes are on the crystal's structure and ground state.", "The gap in r²SCAN is typically 20 to 30% too narrow, by our tests."], "values": {"r²SCAN_gap_without_the_coupling_eV": 3.34, "r²SCAN_gap_with_the_coupling_eV": 3.31, "valence_top_at": "near k = (0, 0.35, 0)", "conduction_bottom_at": "near k = (0.21, 0, 0)", "valence_spin_splitting_meV": 8, "conduction_spin_splitting_meV": 40}, "structure": {"cell": {"a": 5.927, "b": 5.119, "c": 4.691}, "sites": [["Be", "2a", 0, 0.1847, 0], ["Be", "4b", 0.248, 0.3398, 0.4988], ["W", "2a", 0, 0.8352, 0.4933], ["N", "2a", 0, 0.1823, 0.3742], ["N", "2a", 0, 0.836, 0.8894], ["N", "4b", 0.241, 0.3397, 0.8735]], "relaxed_in": "r²SCAN", "starting_structure": "a guess, made by putting other elements into another crystal's structure, and relaxing or resizing it with learned potentials"}, "ground_state": {"method": "r²SCAN", "program": "dft", "energy_above_hull_meV_per_atom": 0, "magnetic_order": "none"}, "notes_on_the_results": {"notes": ["Without the coupling, neither edge is a threefold level that lies clear of the other bands, so no split-off energy is given.", "Spins at the valence edge: the band's two branches lie 7.6 meV apart. The edge lies 0.179 Å⁻¹ from the zone-boundary point k = (0, 0.5, 0), where time reversal makes them meet, and 76 meV higher than the band there. That is more than the splitting, so the edge has been moved by something else, and no linear coefficient describes it. Close to that point the band's branches part by 2αk, with α of 0.09 eV Å along [0 1 0], 0.07 along [1 0 0], and next to nothing at right angles to both, which doesn't count as the edge's.", "Spins at the conduction edge: the band's two branches lie 40 meV apart, with their spins along [0 1 0]. The edge is a valley away from the k-points at which time reversal makes them meet, so it has no linear coefficient. Of such points the band comes nearest to the edge at Γ, 68 meV higher, near which its branches part by 2αk, with α of 0.18 eV Å along [0 1 0], 0.14 along [1 0 0], and next to nothing at right angles to both."]}, "run_times": {"this_property": ["r²SCAN+SOC single point with band energies (16 atoms, 72 k-points, with a search for the band edges over many further k-points): 17 s on 16 vCPUs (AMD EPYC)."]}}